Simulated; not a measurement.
{"formula": "C10H12N4O5S2Zn", "space_group": "C2/c", "property": "relaxed structure and formation energy", "method": {"name": "r²SCAN+rVV10", "program": "dft", "known_error": "On molecular and organic crystals with hydrogen in our tests, none with a Hubbard U, it put 14 formation energies 0.1 eV per atom below their measured enthalpies, and made volumes 5% too small, on average. Its competing phases and elements may have used any of our builds. Put on one zero, their energies agreed within 0.13 meV per atom in nine of ten, but about one magnetic run in fifty ended in another state."}, "notes": ["The hull is built from a list of measured and predicted phases of these elements, in the same method. Most of those were relaxed by a learned potential and then loosely by DFT, which in a few left the potential's cell as it was.", "The formation energy leaves out zero-point energy, which matters with so much hydrogen, and in our tests those of compounds rich in N–H bonds lay 0.06 to 0.19 eV per atom below their measured enthalpies.", "The cohesive energy is relative to free atoms, and not to free molecules.", "An organic compound can lie far above the hull and still keep, since its bonds change only over high barriers.", "The groups are judged by their atoms' distances, and leave out bonds to metals.", "A label such as C1 counts that element's sites, in the structure's order.", "The formation energy is relative to hcp Zn, graphite, O₂ molecules, N₂ molecules, H₂ molecules and orthorhombic S₈.", "Our list of phases has no other structure of this formula, so none was compared.", "In a crystal of molecules, the gap in r²SCAN+rVV10 was typically 35 to 45% narrower than by G₀W₀ in our tests."], "structure": {"cell": {"a": 11.671, "b": 9.589, "c": 12.342, "beta": 91.92}, "sites": [["Zn", "4e", 0, 0.2122, 0.25], ["C", "8f", 0.01, 0.2106, 0.4905], ["C", "8f", 0.1439, 0.0933, 0.0748], ["C", "8f", 0.176, 0.1065, 0.9711], ["C", "8f", 0.2128, 0.0216, 0.1619], ["C", "8f", 0.2451, 0.1119, 0.2597], ["O", "4e", 0, 0.4182, 0.25], ["O", "8f", 0.1635, 0.4153, 0.6881], ["O", "8f", 0.1776, 0.2083, 0.2864], ["N", "8f", 0.039, 0.1528, 0.0974], ["N", "8f", 0.1117, 0.2732, 0.4942], ["H", "8f", 0.0647, 0.4781, 0.2286], ["H", "8f", 0.1397, 0.3231, 0.5636], ["H", "8f", 0.1593, 0.2665, 0.4268], ["H", "8f", 0.1645, 0.0675, 0.6932], ["H", "8f", 0.2091, 0.4791, 0.3709], ["H", "8f", 0.2541, 0.0714, 0.9355], ["S", "8f", 0.0727, 0.196, 0.8951]], "relaxed_in": "r²SCAN+rVV10", "before_relaxation": {"source": "a measured one from the Crystallography Open Database", "space_group": "C2/c", "cell": {"a": 11.715, "b": 9.822, "c": 12.58, "beta": 91.24}, "sites": [["Zn", "4e", 0, 0.2293, 0.25], ["C", "8f", 0.0089, 0.2165, 0.4888], ["C", "8f", 0.1428, 0.1012, 0.0776], ["C", "8f", 0.1725, 0.104, 0.9759], ["C", "8f", 0.2091, 0.0337, 0.1654], ["C", "8f", 0.2421, 0.1227, 0.2587], ["O", "4e", 0, 0.4302, 0.25], ["O", "8f", 0.1677, 0.4045, 0.6913], ["O", "8f", 0.1757, 0.2178, 0.2853], ["N", "8f", 0.0393, 0.1662, 0.1001], ["N", "8f", 0.1077, 0.2808, 0.4935], ["H", "8f", 0.0551, 0.4759, 0.2253], ["H", "8f", 0.134, 0.3107, 0.5534], ["H", "8f", 0.1459, 0.2927, 0.4366], ["H", "8f", 0.1645, 0.042, 0.6913], ["H", "8f", 0.2217, 0.4963, 0.364], ["H", "8f", 0.2388, 0.0654, 0.9498], ["S", "8f", 0.071, 0.1892, 0.8989]]}}, "values": {"formation_energy_eV_per_atom": -0.431, "energy_above_hull_meV_per_atom": 168, "cohesive_energy_eV_per_atom": 4.74, "band_gap_eV": 3.65, "gap_is_direct": false, "least_direct_gap_eV": 3.7, "density_g_per_cm3": 1.91, "volume_Å3_per_atom": 10.15, "magnetic_order": "none", "covalent_groups_of_non_metals_per_formula_unit": {"C5H5N2O2S": 2, "H2O": 1}, "dimensions_of_bonding": 0, "is_polar": false, "nearest_neighbours_Å": {"O–H": 0.99, "N–H": 1.02, "C–H": 1.08, "C–O": 1.25, "C–N": 1.33, "C–C": 1.35, "C–S": 1.73, "Zn–O": 1.98}, "neighbours": {"Zn": "3 O (1 at 1.98 and 2 at 2.11 Å) and 2 N at 2.03 Å", "C1": "2 N at 1.33 Å (125° apart) and 1 S at 1.74 Å", "C2": "2 C at 1.35 and 1.49 Å and 1 N at 1.39 Å", "C3": "1 H at 1.08 Å, 1 C at 1.35 Å and 1 S at 1.73 Å (C–C–S 111°)", "C4": "2 H at 1.09 and 1.10 Å (107° apart) and 2 C at 1.49 and 1.52 Å (C–C–C 115°)", "C5": "2 O at 1.25 and 1.26 Å (123° apart) and 1 C at 1.52 Å", "O1": "2 H at 0.99 Å (109° apart) and 1 Zn at 1.98 Å", "O2": "1 C at 1.25 Å", "O3": "1 C at 1.26 Å and 1 Zn at 2.11 Å (C–O–Zn 125°)", "N1": "2 C at 1.33 and 1.39 Å (111° apart) and 1 Zn at 2.03 Å", "N2": "2 H at 1.02 Å (123° apart) and 1 C at 1.33 Å", "H1": "1 O at 0.99 Å, facing 1 O at 1.63 Å (O–H···O 175°)", "H2 and H3": "1 N at 1.02 Å, facing 1 O at 1.79 to 1.84 Å (N–H···O 151 to 170°)", "H4, H5 and H6": "1 C at 1.08 to 1.10 Å", "S": "2 C at 1.73 and 1.74 Å (90° apart)"}, "lowest_mixture_of_other_formulas": [{"formula": "(NH4)2SO4", "space_group": "Pna2_1", "share_of_atoms": 0.362, "formation_energy_eV_per_atom": -0.92, "structure_is_from": "the Materials Project"}, {"formula": "NH4CH2O2N", "space_group": "Ibam", "share_of_atoms": 0.277, "formation_energy_eV_per_atom": -0.731, "structure_is_from": "the Materials Project"}, {"formula": "C", "share_of_atoms": 0.269}, {"formula": "ZnS", "space_group": "F-43m", "share_of_atoms": 0.059, "formation_energy_eV_per_atom": -0.973, "structure_is_from": "the Materials Project"}, {"formula": "N2", "space_group": "P4_2/mnm", "share_of_atoms": 0.017, "formation_energy_eV_per_atom": -0.047, "structure_is_from": "the Materials Project"}, {"formula": "(NH4)2S5", "space_group": "P2_1/c", "share_of_atoms": 0.016, "formation_energy_eV_per_atom": -0.3, "structure_is_from": "the Materials Project"}], "energy_above_that_mixture_meV_per_atom": 168}, "measured": ["Measured at 295 K: a = 11.715 Å, b = 9.822 Å, c = 12.580 Å and β = 91.24° (Zhang et al., Acta Crystallographica E, 2009; COD 2224410). The relaxed volume is 4.6% smaller. In the measured cell, the relaxed fractional coordinates put every atom but H within 0.17 Å of its measured place, and every H within 0.33 Å. A measured place of H is often rough, above all where it was found with X-rays, which hardly see H and put it too near the atom that it is bonded to."], "notes_on_the_results": {"notes": ["DFT reaches this structure both by itself and after a learned potential has taken the relaxation's first steps. No distortion of lower symmetry was looked for, except any that an order of spins or orbitals brings, so the crystal may be unstable against one.", "The strongest bonds, judged by their lengths, form separate ZnC₁₀O₅N₄H₁₂S₂ groups, and the shortest contact between those is O–H at 1.63 Å. Between atoms other than H it is O–O at 2.62 Å.", "No moments survive from a start with parallel spins.", "The band gap is indirect, from Γ to the zone-boundary point k = (0.5, 0.5, −0.5). The least direct gap lies at a point near k = (0.97, 0.04, −0.34). Here k is in the reciprocal axes of the conventional cell."]}, "run_times": {"relaxation_and_ground_state": ["The learned potential PET-MAD, first guess at the structure, which DFT may not use (68 atoms): 52 s on 4 vCPUs (AMD EPYC).", "r²SCAN+rVV10 single point, 2 runs (68 atoms, 16 k-points, spin-polarised): 22 to 23 s each on 16 vCPUs (Intel Xeon).", "r²SCAN+rVV10 relaxation, 4 runs (68 atoms): from 14 s (8 k-points, 6 steps) to 37 s (16 k-points, 15 steps) on 16 vCPUs, summing to 95 s.", "r²SCAN+rVV10 single point with band energies, 3 runs (68 atoms, 16 k-points): from 17 s (bands at 10 k-points) to 52 s (bands at 52 k-points) on 16 vCPUs (Intel Xeon), summing to 96 s.", "Together these used 66 vCPU-minutes."]}}